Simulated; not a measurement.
{"material": "P6₃/mmc Ta₂AlC(0001) on Ia-3 AgSbF₆(110)", "family": "metals on semiconductors and insulators", "design": {"substrate": "AgSbF6", "film": "Ta2AlC", "fit": 1}, "method": "One abrupt interface between two stoichiometric slabs in vacuum, at 0 K, with the film strained to the substrate. Indices are on the axes of each space group's standard setting. Each crystal was relaxed beforehand in r²SCAN+rVV10 in VASP. The learned potential PET-MAD ranked its faces and endings, and with D3 chose the arrangement, and but for magnetic metals and some other magnets set the film's thinning and inner displacements and each slab's far face, which DFT holds as they are. r²SCAN+rVV10 in our DFT code (PAW, 480 eV, dipole correction) relaxed up to 6 Å on each side of the interface, and the same atoms of each slab alone, for up to three pairs of endings. The values are those of the pair with the highest work of separation less the cost of its two cuts, which is the potential's less what the bare slabs gain in DFT. Band edges are those of the unstrained bulk crystals in HSE06, plus any spin–orbit shift from r²SCAN in VASP, lined up by the atoms' potentials in each slab's middle, and followed to the interface along any field there.", "check_against_measurements": {"summary": "The barriers were compared with published measurements on 249 pairs, whatever face was measured and with a pair's two barriers related by its measured gap, and were 0.45 eV off for electrons and 0.53 for holes (root mean square), with the largest misses on wide gaps. Their differences between two substrates under one metal beat predicting none, though for electrons only narrowly without the gaps of over 5 eV, but those between two metals on one substrate didn't: they were 0.44 eV off against 0.38, though 70% of those measured at 0.2 eV or more had the right sign. The works were compared with those of 62 pairs, mostly from liquid drops on ceramics or glass and then raised by 28% (the median by which the solid metals' calculated surface energies exceed their liquids' measured surface tensions), and were 0.76 J/m² too high on average, most of all on nitrides, SiC and diamond, and their differences were worse than predicting none (1.04 against 0.54 J/m²). The dipole is unchecked. Where two metals' barriers were calculated to differ by 0.65 eV or more, the measured difference was typically a third of that, so a ranking of metals is the calculation's, and may not hold in real contacts. The 25 electron barriers that were calculated at 0.6 eV or less, with 1.5 eV or more for holes, were 0.5 eV too low on average. About a fifth of the library was added after this comparison: most of its magnets, ordered alloys and semimetals, every crystal of over 24 atoms, and those with Pr, Nd or a noble gas. Eleven electron barriers with those metals, seven of them Cr's, were then 0.77 eV off, or 0.43 without Cr on BN, which was 2.2 eV too low. Three more were stopped unfinished.", "properties": {"electron barrier": {"bar": "missed, with an error in a change of substrate of 0.63 eV, against a bar of 0.40 and 1.31 for predicting no change", "least_change_taken_as_resolved": "0.65 eV"}, "hole barrier": {"bar": "missed, with an error in a change of substrate of 0.80 eV, against a bar of 0.40 and 1.71 for predicting no change", "least_change_taken_as_resolved": "0.8 eV"}}, "failed": {"a barrier's change between two metals on one substrate": "an error of 0.44 eV, against a bar of 0.40 and 0.38 for predicting no change", "work of separation": "an error in a change of 1.04 J/m², against a bar of 0.45 and 0.54 for predicting no change"}}, "known_limit": "Against measurements of liquid metals on crystals with a gap, this method's works of separation did worse than predicting no change. They are those of ideal, clean faces, and can be many times the measured ones, above all on diamond, SiC and nitrides.", "warnings": ["Only those faces of AgSbF₆ that have small cells were tried, so it may have one of lower energy.", "Nothing tests how far the two crystals would react in time, or whether this interface could be grown. Other faces, endings or oxygen contents can give very different values."], "caution": "Some of these results are doubtful; see the notes after them.", "substrate": {"formula": "AgSbF6", "space_group": "Ia-3", "lattice_lengths_A": [9.587, 9.587, 9.587], "face": "(110)", "cells_in_the_ending": 1, "outer_planes_before_relaxing": "F, F₂ at 0.5 Å, F₂ at 1.3 Å, Ag₂Sb₂F at 1.7 Å (the cut goes through a plane of F₃, and leaves it partly filled, with F)", "on_the_relaxed_bare_face": "each element's outermost atom lies at a depth of 0.0 Å for F, 1.8 Å for Sb and 2.0 Å for Ag", "hse06_gap_eV": 3.34, "r2scan_rvv10_gap_without_spin_orbit_coupling_eV": 2.0, "spin_orbit_coupling_included": true, "bare_ionisation_energy_eV": 9.08, "bare_electron_affinity_eV": 5.75}, "film": {"formula": "Ta2AlC", "space_group": "P6_3/mmc", "lattice_lengths_A": [3.068, 3.068, 13.912], "face": "(0001)", "cells_in_the_ending": 1, "outer_planes_before_relaxing": "Ta, C at 1.3 Å, Ta at 2.5 Å", "on_the_relaxed_bare_face": "each element's outermost atom lies at a depth of 0.0 Å for Ta, 1.2 Å for C and 4.7 Å for Al", "note": "The lattice lengths are the unstrained crystal's, and the bare levels the strained film's.", "bare_work_function_eV": 5.13}, "fit": "16 cells of Ta₂AlC(0001) on 2 of AgSbF₆(110), with [5-4-10] along [1-1-1], in 130.0 Å² and 320 atoms; the film is strained by +2.6% and −2.8% in the plane and +0.5% along its normal", "values": {"electron_barrier_eV": 0.36, "hole_barrier_eV": 2.97, "work_of_separation_J_per_m2": 3.32, "shortest_distance_across_A": 1.91, "interface_dipole_eV": -0.98}, "standard_errors": {"electron_barrier_eV": 0.2, "hole_barrier_eV": 0.2, "interface_dipole_eV": 0.2}, "definitions": {"electron_barrier_eV": "The substrate's conduction edge less the Fermi level.", "hole_barrier_eV": "The Fermi level less the substrate's valence edge.", "work_of_separation_J_per_m2": "The energy to part the interface into two relaxed slabs, with the film still strained.", "shortest_distance_across_A": "The shortest distance between an atom of the substrate and one of the film.", "interface_dipole_eV": "How far joining raises the film's levels against the substrate's, from where a common vacuum level puts them.", "standard_errors": "Rough allowances for tied endings, a field in a slab, charge in r²SCAN's bands or a semimetal's gap on the k-mesh. They aren't statistical, and leave out the method's own error."}, "search": ["the learned potential PET-MAD, with D3's dispersion, relaxed 32 placings of 2 pairs of endings, and has a work of separation of 3.55 J/m² for this one", "AgSbF₆ ends, before relaxing and in one cell of its face, in F, F₂ at 0.5 Å, F₂ at 1.3 Å, Ag₂Sb₂F at 1.7 Å (the cut goes through a plane of F₃, and leaves it partly filled, with F)", "Ta₂AlC ends, before relaxing and in one cell of its face, in Ta, C at 1.3 Å, Ta at 2.5 Å"], "other_endings": ["in the same DFT with Ta₂AlC ending in Al, Ta at 2.2 Å, which ranks 0.50 J/m² behind: electron barrier 1.17 eV, hole barrier 2.16 eV, dipole −2.54 eV and work of separation 2.90 J/m², with a bare work function of 4.38 eV for Ta₂AlC and Al–F nearest across (its joined cell's furthest atom, of Ag, moved 2.80 Å; less sure, for a rearranged joined cell and the start of a reaction or of mixing)"], "bonding": "shortest distance across 1.91 Å (Ta–F, the film's atom first); contacts within 1.17 times their covalent radii and 0.7 Å of both atoms' shortest: Ta–F 20.0 per nm² at 1.91–2.65 Å, Ta–Ag 5.4 per nm² at 2.73–2.96 Å", "structure": {"cell_A": [[8.303, 0.0, 0.0], [2.768, 15.656, 0.0], [0.0, 0.0, 48.0]], "symbols": "F F F F F F Ag Ag Sb Sb F F F F F F F F F F F F Ag Ag Sb Sb F F F F F F F F F F F F Ag Ag Sb Sb F F F F F F F F F F F F Ag Ag Sb Sb F F F F F F F F F F F F Ag Ag Sb Sb F F F F F F F F F F F F Ag Ag Sb Sb F F F F F F F F F F F F Ag Ag Sb Sb F F F F F F F F F F F F Ag Ag Sb Sb F F F F F F F F F F F F Ag Ag Sb Sb F F F F F F F F F F F F Ag Ag Sb Sb F F F F F F F F F F F F Ag Ag Sb Sb F F F F F F F F F F F F Ag Ag Sb Sb F F F F F F Al Ta C Ta Al Ta C Ta Al Ta C Ta Al Ta C Ta Al Ta C Ta Al Ta C Ta Al Ta C Ta Al Ta C Ta Al Ta C Ta Al Ta C Ta Al Ta C Ta Al Ta C Ta Al Ta C Ta Al Ta C Ta Al Ta C Ta Al Ta C Ta Al Ta C Ta Al Ta C Ta Al Ta C Ta Al Ta C Ta Al Ta C Ta Al Ta C Ta Al Ta C Ta Al Ta C Ta Al Ta C Ta Al Ta C Ta Al Ta C Ta Al Ta C Ta Al Ta C Ta Al Ta C Ta Al Ta C Ta Al Ta C Ta", "substrate_atoms": 192, "positions_from_the_learned_potential_A": [[8.37, 5.85, 6.8], [5.53, 2.81, 7.17], [4.97, 0.15, 7.58], [6.12, 5.53, 8.28], [8.18, 3.69, 8.41], [7.21, 1.08, 8.49], [1.14, 1.67, 9.16], [3.84, 6.22, 8.84], [5.38, 1.67, 8.65], [8.0, 5.57, 8.61], [3.55, 2.15, 8.88], [7.89, 7.45, 8.92], [1.57, 5.63, 9.06], [5.88, 3.04, 9.86], [5.26, 0.48, 10.16], [5.4, 7.19, 10.42], [7.65, 5.33, 10.48], [1.64, 3.37, 10.77], [3.86, 4.9, 10.98], [7.73, 1.71, 11.59], [1.79, 0.5, 11.83], [3.9, 2.43, 11.94], [6.61, 3.87, 12.07], [4.17, 0.06, 12.29], [2.75, 3.93, 12.2], [11.07, 15.65, 12.21], [1.64, 5.46, 12.44], [3.73, 7.33, 12.56], [6.08, 6.11, 12.81], [1.64, 2.94, 13.39], [3.89, 4.46, 13.64], [6.08, 2.29, 13.8], [0.14, 0.62, 14.0], [8.44, 7.11, 14.16], [7.76, 4.49, 14.4], [3.73, 1.89, 14.99], [5.67, 0.09, 15.23], [1.8, 5.32, 15.35], [4.15, 5.87, 15.59], [1.38, 1.96, 15.59], [8.3, 5.87, 15.59], [5.54, 1.96, 15.59], [6.5, 6.43, 15.84], [5.4, 3.82, 15.95], [7.34, 2.02, 16.2], [8.84, 7.25, 16.78], [8.16, 4.63, 17.03], [2.63, 3.29, 17.19], [5.0, 1.62, 17.39], [4.41, 7.28, 17.55], [1.12, 0.97, 17.79], [2.23, 5.64, 18.38], [4.57, 4.41, 18.62], [6.66, 6.31, 18.74], [4.15, -0.0, 18.98], [6.92, 3.91, 18.98], [0.0, -0.0, 18.98], [2.77, 3.91, 18.98], [7.18, 1.51, 19.23], [0.96, 3.42, 19.34], [3.31, 2.19, 19.59], [4.41, 6.86, 20.17], [1.12, 0.54, 20.42], [8.84, 6.21, 20.58], [2.91, 4.54, 20.77], [5.67, 3.2, 20.94], [5.0, 0.57, 21.18], [6.37, 5.83, 21.69], [8.3, 4.05, 22.05], [7.39, 1.43, 21.98], [1.55, 2.19, 21.98], [3.7, 6.4, 22.25], [5.61, 1.95, 22.38], [8.13, 5.92, 22.33], [3.82, 2.49, 22.73], [8.12, 7.77, 22.67], [1.55, 5.79, 23.21], [6.2, 3.21, 23.66], [5.56, 0.62, 23.75], [5.49, 7.5, 23.6], [7.46, 5.67, 24.16], [1.65, 3.12, 24.26], [3.95, 5.14, 24.29], [8.1, 1.26, 25.81], [2.39, 0.38, 25.61], [3.96, 2.95, 25.68], [6.93, 2.55, 27.21], [8.71, 8.39, 27.21], [2.57, 4.29, 25.46], [3.42, 15.14, 25.47], [0.93, 5.12, 28.18], [3.51, 6.77, 28.21], [6.47, 5.93, 28.23], [1.9, 3.01, 27.38], [4.05, 4.06, 28.23], [0.98, 0.34, 28.11], [5.6, 13.68, 6.8], [2.77, 10.63, 7.17], [2.2, 7.98, 7.58], [3.35, 13.36, 8.28], [5.42, 11.51, 8.41], [4.44, 8.91, 8.49], [6.67, 9.5, 9.16], [9.37, 14.05, 8.84], [2.61, 9.49, 8.65], [5.24, 13.4, 8.61], [9.08, 9.98, 8.88], [5.12, 15.28, 8.92], [7.1, 13.46, 9.06], [3.12, 10.87, 9.86], [2.5, 8.3, 10.16], [10.94, 15.02, 10.42], [4.89, 13.15, 10.48], [7.18, 11.19, 10.77], [9.39, 12.72, 10.98], [4.97, 9.53, 11.59], [7.33, 8.33, 11.83], [9.43, 10.26, 11.94], [3.84, 11.7, 12.07], [1.4, 7.89, 12.29], [8.29, 11.76, 12.2], [5.53, 7.83, 12.21], [7.18, 13.28, 12.44], [9.26, 15.16, 12.56], [3.31, 13.94, 12.81], [7.18, 10.77, 13.39], [9.43, 12.29, 13.64], [3.31, 10.12, 13.8], [5.67, 8.45, 14.0], [5.67, 14.94, 14.16], [5.0, 12.32, 14.4], [9.27, 9.72, 14.99], [2.91, 7.92, 15.23], [7.34, 13.14, 15.35], [9.69, 13.7, 15.59], [6.92, 9.79, 15.59], [5.54, 13.7, 15.59], [2.77, 9.79, 15.59], [3.73, 14.25, 15.84], [2.63, 11.65, 15.95], [4.57, 9.85, 16.2], [6.08, 15.08, 16.78], [5.4, 12.46, 17.03], [8.16, 11.12, 17.19], [2.23, 9.45, 17.39], [9.95, 15.11, 17.55], [6.66, 8.8, 17.79], [7.76, 13.46, 18.38], [10.11, 12.23, 18.62], [3.89, 14.14, 18.74], [1.38, 7.83, 18.98], [4.15, 11.74, 18.98], [5.54, 7.83, 18.98], [8.3, 11.74, 18.98], [4.41, 9.34, 19.23], [6.5, 11.25, 19.34], [8.84, 10.02, 19.59], [9.95, 14.69, 20.17], [6.66, 8.37, 20.42], [6.08, 14.04, 20.58], [8.44, 12.36, 20.77], [2.91, 11.03, 20.94], [2.23, 8.4, 21.18], [3.64, 13.73, 21.77], [5.5, 11.91, 22.08], [4.6, 9.27, 22.02], [7.06, 10.06, 21.91], [9.49, 14.18, 22.38], [2.82, 9.79, 22.39], [5.43, 13.77, 22.35], [9.32, 10.34, 22.68], [5.49, 15.63, 22.65], [7.19, 13.62, 23.12], [3.38, 11.04, 23.69], [2.68, 8.46, 23.74], [3.05, 15.55, 23.65], [4.81, 13.58, 24.2], [7.15, 10.87, 24.12], [9.49, 12.78, 24.39], [4.43, 8.3, 25.94], [7.21, 8.15, 25.57], [9.16, 10.51, 25.84], [2.91, 9.82, 27.16], [4.11, 1.14, 27.18], [7.99, 12.05, 25.41], [5.71, 6.9, 25.38], [6.06, 13.45, 27.53], [8.98, 15.06, 27.49], [3.47, 12.99, 27.96], [6.7, 10.79, 27.45], [9.19, 12.53, 27.57], [5.76, 8.54, 28.22], [4.9, 14.72, 41.2], [6.08, 13.41, 38.97], [6.72, 15.04, 37.72], [4.95, 14.72, 36.45], [6.13, 13.42, 34.22], [4.96, 14.7, 32.03], [6.73, 15.06, 30.74], [6.13, 13.43, 29.43], [2.48, 12.76, 41.2], [3.65, 11.45, 38.97], [4.3, 13.09, 37.72], [2.52, 12.76, 36.45], [3.7, 11.46, 34.22], [2.53, 12.78, 32.01], [4.34, 13.1, 30.73], [3.61, 11.47, 29.5], [7.84, 13.74, 41.2], [9.02, 12.43, 38.97], [9.66, 14.07, 37.72], [7.89, 13.74, 36.45], [9.07, 12.44, 34.22], [7.9, 13.77, 31.97], [9.68, 14.07, 30.69], [8.99, 12.42, 29.48], [3.0, 9.82, 41.2], [4.17, 8.52, 38.97], [4.82, 10.15, 37.72], [3.04, 9.83, 36.45], [4.22, 8.52, 34.22], [3.06, 9.83, 32.0], [4.84, 10.17, 30.66], [4.05, 8.57, 29.5], [8.36, 10.8, 41.2], [9.53, 9.5, 38.97], [10.18, 11.13, 37.72], [8.4, 10.8, 36.45], [9.59, 9.5, 34.22], [8.4, 10.81, 32.01], [10.19, 11.17, 30.78], [9.54, 9.53, 29.58], [5.42, 11.78, 41.2], [6.59, 10.48, 38.97], [7.24, 12.11, 37.72], [5.46, 11.78, 36.45], [6.64, 10.48, 34.22], [5.46, 11.77, 31.96], [7.24, 12.12, 30.76], [6.67, 10.56, 29.37], [3.52, 6.89, 41.2], [4.69, 5.58, 38.97], [5.34, 7.22, 37.72], [3.56, 6.89, 36.45], [4.74, 5.59, 34.22], [3.54, 6.87, 31.95], [5.33, 7.23, 30.69], [4.69, 5.56, 29.62], [8.88, 7.87, 41.2], [1.75, 6.56, 38.97], [2.4, 8.19, 37.72], [8.92, 7.87, 36.45], [1.8, 6.57, 34.22], [8.91, 7.86, 32.0], [2.36, 8.22, 30.81], [1.64, 6.69, 29.48], [5.94, 8.85, 41.2], [7.11, 7.54, 38.97], [7.76, 9.17, 37.72], [5.98, 8.85, 36.45], [7.16, 7.54, 34.22], [5.95, 8.85, 31.95], [7.74, 9.22, 30.77], [7.19, 7.61, 29.53], [1.1, 4.93, 41.2], [2.27, 3.63, 38.97], [2.92, 5.26, 37.72], [1.14, 4.93, 36.45], [2.32, 3.63, 34.22], [1.16, 4.95, 31.93], [2.84, 5.22, 30.6], [2.12, 3.49, 29.35], [6.46, 5.91, 41.2], [7.63, 4.6, 38.97], [8.28, 6.24, 37.72], [6.5, 5.91, 36.45], [7.68, 4.61, 34.22], [6.5, 5.93, 31.97], [8.24, 6.21, 30.71], [7.58, 4.49, 29.48], [1.62, 2.0, 41.2], [2.79, 0.69, 38.97], [3.44, 2.32, 37.72], [1.66, 2.0, 36.45], [2.84, 0.7, 34.22], [1.66, 2.01, 32.01], [3.4, 2.33, 30.69], [2.74, 0.67, 29.58], [6.98, 2.97, 41.2], [8.15, 1.67, 38.97], [8.8, 3.3, 37.72], [7.02, 2.98, 36.45], [8.2, 1.67, 34.22], [6.99, 2.98, 32.01], [8.77, 3.26, 30.78], [8.16, 1.62, 29.58], [4.04, 3.95, 41.2], [5.21, 2.65, 38.97], [5.86, 4.28, 37.72], [4.08, 3.95, 36.45], [5.26, 2.65, 34.22], [4.03, 3.96, 31.96], [5.84, 4.24, 30.77], [5.22, 2.59, 29.49], [7.5, 0.04, 41.2], [3.13, 14.39, 38.97], [1.01, 0.37, 37.72], [7.54, 0.04, 36.45], [3.18, 14.39, 34.22], [7.5, 0.02, 32.01], [1.0, 0.34, 30.83], [3.19, 14.38, 29.52], [4.56, 1.02, 41.2], [8.5, 15.37, 38.97], [6.38, 1.35, 37.72], [4.6, 1.02, 36.45], [8.55, 15.37, 34.22], [4.59, 1.03, 31.99], [6.37, 1.32, 30.75], [8.5, 15.38, 29.33]], "relaxed_positions_A": [[8.37, 5.85, 6.8], [5.53, 2.81, 7.17], [4.97, 0.15, 7.58], [6.12, 5.53, 8.28], [8.18, 3.69, 8.41], [7.21, 1.08, 8.49], [1.14, 1.67, 9.16], [3.84, 6.22, 8.84], [5.38, 1.67, 8.65], [8.0, 5.57, 8.61], [3.55, 2.15, 8.88], [7.89, 7.45, 8.92], [1.57, 5.63, 9.06], [5.88, 3.04, 9.86], [5.26, 0.48, 10.16], [5.4, 7.19, 10.42], [7.65, 5.33, 10.48], [1.64, 3.37, 10.77], [3.86, 4.9, 10.98], [7.73, 1.71, 11.59], [1.79, 0.5, 11.83], [3.9, 2.43, 11.94], [6.61, 3.87, 12.07], [4.17, 0.06, 12.29], [2.75, 3.93, 12.2], [11.07, 15.65, 12.21], [1.64, 5.46, 12.44], [3.73, 7.33, 12.56], [6.08, 6.11, 12.81], [1.64, 2.94, 13.39], [3.89, 4.46, 13.64], [6.08, 2.29, 13.8], [0.14, 0.62, 14.0], [8.44, 7.11, 14.16], [7.76, 4.49, 14.4], [3.73, 1.89, 14.99], [5.67, 0.09, 15.23], [1.8, 5.32, 15.35], [4.15, 5.87, 15.59], [1.38, 1.96, 15.59], [8.3, 5.87, 15.59], [5.54, 1.96, 15.59], [6.5, 6.43, 15.84], [5.4, 3.82, 15.95], [7.34, 2.02, 16.2], [8.84, 7.25, 16.78], [8.16, 4.63, 17.03], [2.63, 3.29, 17.19], [5.0, 1.62, 17.39], [4.41, 7.28, 17.55], [1.12, 0.97, 17.79], [2.23, 5.64, 18.38], [4.57, 4.41, 18.62], [6.66, 6.31, 18.74], [4.15, 0.0, 18.98], [6.92, 3.91, 18.98], [0.0, 0.0, 18.98], [2.77, 3.91, 18.98], [7.18, 1.51, 19.23], [0.96, 3.42, 19.34], [3.31, 2.19, 19.59], [4.41, 6.86, 20.17], [1.12, 0.54, 20.42], [8.84, 6.21, 20.58], [2.91, 4.54, 20.77], [5.67, 3.2, 20.94], [5.0, 0.57, 21.18], [6.4, 5.84, 21.66], [8.35, 4.05, 22.04], [7.38, 1.4, 22.01], [1.46, 2.06, 22.23], [3.76, 6.36, 22.28], [5.6, 1.94, 22.38], [8.15, 5.91, 22.34], [3.8, 2.48, 22.7], [8.11, 7.77, 22.65], [1.58, 5.8, 23.15], [6.21, 3.2, 23.64], [5.56, 0.63, 23.75], [5.51, 7.49, 23.6], [7.49, 5.67, 24.14], [1.71, 3.18, 24.38], [4.01, 5.12, 24.29], [8.02, 1.21, 25.77], [2.32, 0.39, 25.56], [4.05, 2.94, 25.75], [6.82, 2.51, 27.28], [8.7, 8.5, 27.29], [2.69, 4.3, 25.56], [3.39, 15.15, 25.52], [0.99, 5.23, 28.23], [3.49, 6.76, 28.17], [6.47, 5.93, 28.3], [2.0, 3.06, 27.41], [4.08, 4.18, 28.28], [0.93, 0.46, 28.13], [5.6, 13.68, 6.8], [2.77, 10.63, 7.17], [2.2, 7.98, 7.58], [3.35, 13.36, 8.28], [5.42, 11.51, 8.41], [4.44, 8.91, 8.49], [6.67, 9.5, 9.16], [9.37, 14.05, 8.84], [2.61, 9.49, 8.65], [5.24, 13.4, 8.61], [9.08, 9.98, 8.88], [5.12, 15.28, 8.92], [7.1, 13.46, 9.06], [3.12, 10.87, 9.86], [2.5, 8.3, 10.16], [10.94, 15.02, 10.42], [4.89, 13.15, 10.48], [7.18, 11.19, 10.77], [9.39, 12.72, 10.98], [4.97, 9.53, 11.59], [7.33, 8.33, 11.83], [9.43, 10.26, 11.94], [3.84, 11.7, 12.07], [1.4, 7.89, 12.29], [8.29, 11.76, 12.2], [5.53, 7.83, 12.21], [7.18, 13.28, 12.44], [9.26, 15.16, 12.56], [3.31, 13.94, 12.81], [7.18, 10.77, 13.39], [9.43, 12.29, 13.64], [3.31, 10.12, 13.8], [5.67, 8.45, 14.0], [5.67, 14.94, 14.16], [5.0, 12.32, 14.4], [9.27, 9.72, 14.99], [2.91, 7.92, 15.23], [7.34, 13.14, 15.35], [9.69, 13.7, 15.59], [6.92, 9.79, 15.59], [5.54, 13.7, 15.59], [2.77, 9.79, 15.59], [3.73, 14.25, 15.84], [2.63, 11.65, 15.95], [4.57, 9.85, 16.2], [6.08, 15.08, 16.78], [5.4, 12.46, 17.03], [8.16, 11.12, 17.19], [2.23, 9.45, 17.39], [9.95, 15.11, 17.55], [6.66, 8.8, 17.79], [7.76, 13.46, 18.38], [10.11, 12.23, 18.62], [3.89, 14.14, 18.74], [1.38, 7.83, 18.98], [4.15, 11.74, 18.98], [5.54, 7.83, 18.98], [8.3, 11.74, 18.98], [4.41, 9.34, 19.23], [6.5, 11.25, 19.34], [8.84, 10.02, 19.59], [9.95, 14.69, 20.17], [6.66, 8.37, 20.42], [6.08, 14.04, 20.58], [8.44, 12.36, 20.77], [2.91, 11.03, 20.94], [2.23, 8.4, 21.18], [3.65, 13.72, 21.73], [5.5, 11.88, 21.99], [4.58, 9.26, 22.0], [7.03, 9.99, 21.99], [9.54, 14.1, 22.43], [2.8, 9.79, 22.39], [5.44, 13.74, 22.34], [9.32, 10.35, 22.66], [5.49, 15.59, 22.65], [7.21, 13.6, 23.05], [3.37, 11.05, 23.66], [2.66, 8.47, 23.74], [3.01, 15.49, 23.67], [4.85, 13.5, 24.16], [7.05, 10.85, 24.13], [9.41, 12.78, 24.47], [4.45, 8.54, 25.8], [7.22, 8.22, 25.54], [9.07, 10.47, 25.79], [2.92, 9.97, 27.27], [4.27, 0.99, 27.29], [7.88, 12.0, 25.46], [5.66, 7.07, 25.44], [6.27, 13.43, 27.49], [9.8, 14.64, 28.05], [3.78, 13.17, 28.02], [6.69, 10.75, 27.48], [8.99, 12.39, 27.53], [5.68, 8.31, 28.13], [4.92, 14.83, 41.24], [6.09, 13.52, 39.01], [6.74, 15.16, 37.76], [4.96, 14.83, 36.49], [6.14, 13.53, 34.26], [4.96, 14.8, 32.07], [6.72, 15.14, 30.79], [6.08, 13.59, 29.38], [2.5, 12.87, 41.24], [3.67, 11.57, 39.01], [4.32, 13.2, 37.76], [2.54, 12.87, 36.49], [3.72, 11.57, 34.26], [2.54, 12.88, 32.05], [4.33, 13.24, 30.74], [3.64, 11.62, 29.56], [7.86, 13.85, 41.24], [9.03, 12.54, 39.01], [9.68, 14.18, 37.76], [7.9, 13.85, 36.49], [9.08, 12.55, 34.26], [7.89, 13.85, 32.01], [9.66, 14.17, 30.77], [9.05, 12.54, 29.49], [3.02, 9.94, 41.24], [4.19, 8.63, 39.01], [4.84, 10.26, 37.76], [3.06, 9.94, 36.49], [4.24, 8.64, 34.26], [3.08, 9.96, 32.04], [4.86, 10.29, 30.69], [4.09, 8.71, 29.54], [8.38, 10.91, 41.24], [9.55, 9.61, 39.01], [10.2, 11.24, 37.76], [8.42, 10.92, 36.49], [9.6, 9.61, 34.26], [8.4, 10.94, 32.01], [10.2, 11.29, 30.79], [9.58, 9.62, 29.62], [5.44, 11.89, 41.24], [6.61, 10.59, 39.01], [7.26, 12.22, 37.76], [5.48, 11.89, 36.49], [6.66, 10.59, 34.26], [5.48, 11.9, 31.97], [7.25, 12.24, 30.67], [6.67, 10.63, 29.43], [3.54, 7.0, 41.24], [4.71, 5.7, 39.01], [5.35, 7.33, 37.76], [3.58, 7.0, 36.49], [4.76, 5.7, 34.26], [3.58, 6.99, 32.0], [5.35, 7.37, 30.74], [4.66, 5.73, 29.66], [8.9, 7.98, 41.24], [1.77, 6.67, 39.01], [2.41, 8.31, 37.76], [8.94, 7.98, 36.49], [1.82, 6.68, 34.26], [8.94, 7.98, 32.03], [2.41, 8.34, 30.85], [1.68, 6.81, 29.53], [5.96, 8.96, 41.24], [7.13, 7.65, 39.01], [7.78, 9.29, 37.76], [6.0, 8.96, 36.49], [7.18, 7.66, 34.26], [5.98, 8.96, 31.98], [7.77, 9.34, 30.78], [7.15, 7.72, 29.57], [1.11, 5.04, 41.24], [2.29, 3.74, 39.01], [2.93, 5.37, 37.76], [1.16, 5.05, 36.49], [2.34, 3.74, 34.26], [1.17, 5.06, 31.96], [2.83, 5.32, 30.63], [2.18, 3.54, 29.4], [6.48, 6.02, 41.24], [7.65, 4.72, 39.01], [8.29, 6.35, 37.76], [6.52, 6.02, 36.49], [7.7, 4.72, 34.26], [6.54, 6.02, 31.99], [8.26, 6.31, 30.7], [7.62, 4.53, 29.55], [1.63, 2.11, 41.24], [2.8, 0.8, 39.01], [3.45, 2.44, 37.76], [1.68, 2.11, 36.49], [2.86, 0.81, 34.26], [1.67, 2.11, 32.05], [3.42, 2.43, 30.76], [2.72, 0.75, 29.63], [7.0, 3.09, 41.24], [8.17, 1.78, 39.01], [8.81, 3.41, 37.76], [7.04, 3.09, 36.49], [8.22, 1.79, 34.26], [7.01, 3.1, 32.06], [8.81, 3.37, 30.83], [8.14, 1.76, 29.62], [4.05, 4.06, 41.24], [5.23, 2.76, 39.01], [5.87, 4.39, 37.76], [4.1, 4.07, 36.49], [5.28, 2.76, 34.26], [4.08, 4.08, 31.98], [5.85, 4.36, 30.73], [5.22, 2.64, 29.57], [7.51, 0.15, 41.24], [3.15, 14.5, 39.01], [1.03, 0.48, 37.76], [7.56, 0.15, 36.49], [3.2, 14.51, 34.26], [7.52, 0.15, 32.07], [0.99, 0.44, 30.84], [3.09, 14.51, 29.51], [4.57, 1.13, 41.24], [8.51, 15.48, 39.01], [6.39, 1.46, 37.76], [4.62, 1.13, 36.49], [8.56, 15.48, 34.26], [4.58, 1.14, 32.05], [6.38, 1.42, 30.83], [8.48, 15.51, 29.53]], "largest_force_eV_per_A": 0.17}, "notes_on_the_results": {"warnings": ["AgSbF₆'s bare levels, and so the dipole, are those of its partly filled plane, and may be far from a real surface's. So may the line-up, where the crystals hardly bond.", "The Fermi level has reached r²SCAN's own conduction band, whose carriers hold it back, so the barriers are less sure. The edges are read just behind the relaxed atoms.", "The joined cell has rearranged, moving an atom of Ag in AgSbF₆ by 2.6 Å, and another search could end elsewhere.", "The crystals have begun to react or mix, and the values include that. These atoms have lost at least half of their shortest bonds to their own crystal, and are bonded to the other: 2 Ag of AgSbF₆ (from F to Ta) and 10 F of AgSbF₆ (from Sb to Ta).", "AgSbF₆ relaxed to a volume 6% under that of the measured structure from which it started."]}, "run_times": ["structure search with the learned potential PET-MAD and D3 (320 atoms): 1,500 s on 16 vCPUs (AMD EPYC).", "r²SCAN+rVV10 potentials and edges of a bulk crystal in our DFT code (32 atoms): 9 s on 16 vCPUs (AMD EPYC).", "HSE06 band edges of a bulk crystal in our DFT code (32 atoms): 10 s on 60 vCPUs (AMD EPYC).", "r²SCAN+rVV10 relaxation of a slab in our DFT code, 6 runs (128 to 320 atoms): 190 to 3,896 s each on 16 vCPUs (AMD EPYC, Intel Xeon).", "r²SCAN+rVV10 single point of a slab in our DFT code, 2 runs (320 atoms): 594 to 1,032 s each on 60 vCPUs (Intel Xeon).", "r²SCAN+rVV10 single point of a slab in our DFT code, 3 runs (128 to 192 atoms): 51 to 385 s each on 16 vCPUs (Intel Xeon)."]}